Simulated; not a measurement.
{"material": "amorphous Ge₂₅In₂₀As₆Se₄₉", "nominal_atomic_percent": {"As": 6.0, "Ge": 25.0, "In": 20.0, "Se": 49.0}, "how_its_cells_were_made": "A learned potential (a NEP) cooled 6 melts of about 100 atoms (starting temperature 1200 K) at 0.7 K/ps, under 0.3 GPa, and another, PET-MAD, annealed them. VASP, in r²SCAN+rVV10 without spin, then relaxed each glass's atoms and volume at 0 K. The melts were cooled under a load, which was chosen to bring six trial glasses near their measured densities. So fast a quench leaves more disorder than a real glass has, and the composition may really crystallise or unmix.", "cell": "Number 2 of 6. One cell's values scatter about the glass's.", "atoms_in_the_cell": {"As": 6, "Ge": 25, "In": 20, "Se": 49}, "structure": {"method": "A learned potential's quench, last relaxed in r²SCAN+rVV10 by our DFT code.", "cubic_cell_side_angstrom": 13.922, "positions_angstrom": {"As": [[8.02, 7.31, 1.44], [9.89, 7.95, 2.89], [11.3, 9.21, 1.19], [6.91, 11.65, 6.76], [4.41, 13.55, 4.22], [10.03, 13.24, 8.7]], "Ge": [[7.25, 13.3, 8.81], [8.29, 9.56, 11.19], [12.79, 10.02, 3.12], [9.17, 6.49, 5.68], [7.49, 13.81, 12.13], [2.93, 11.41, 12.09], [0.88, 6.88, 5.4], [8.87, 3.89, 3.23], [6.59, 13.59, 5.31], [9.88, 11.14, 10.01], [3.72, 7.46, 2.78], [13.24, 13.21, 0.76], [4.87, 6.64, 11.78], [8.27, 10.27, 4.95], [9.77, 1.75, 4.04], [8.16, 3.26, 7.31], [13.05, 8.73, 12.47], [1.51, 6.22, 2.96], [4.48, 6.41, 6.42], [3.44, 13.2, 6.6], [3.77, 5.87, 9.67], [10.62, 5.59, 2.78], [4.03, 13.04, 13.71], [1.79, 4.36, 9.34], [2.57, 12.04, 1.68]], "In": [[9.38, 7.54, 12.85], [12.35, 3.58, 6.29], [1.49, 10.52, 3.58], [13.68, 11.34, 9.67], [7.65, 9.95, 1.14], [7.22, 6.72, 9.23], [9.62, 3.09, 13.5], [4.71, 1.32, 10.77], [10.63, 1.06, 10.67], [13.67, 13.61, 4.52], [2.13, 7.5, 13.59], [4.85, 2.62, 1.21], [11.7, 7.73, 8.68], [1.05, 1.59, 11.32], [13.11, 3.13, 1.63], [12.21, 10.57, 6.56], [6.27, 7.72, 3.45], [12.52, 4.31, 10.48], [2.23, 2.98, 4.54], [4.69, 9.31, 11.63]], "Se": [[11.63, 7.03, 11.19], [6.18, 13.74, 0.49], [13.9, 9.23, 8.18], [1.17, 0.15, 2.31], [3.84, 5.51, 13.58], [7.64, 3.57, 1.23], [1.28, 8.29, 11.28], [2.79, 8.6, 4.79], [5.58, 4.9, 8.25], [12.46, 12.9, 7.9], [12.97, 5.42, 8.04], [7.0, 2.23, 11.34], [6.76, 10.7, 12.71], [10.27, 1.94, 6.41], [11.66, 1.16, 2.71], [1.71, 3.88, 2.07], [6.31, 10.51, 3.34], [4.6, 2.05, 4.18], [9.79, 0.49, 13.15], [10.04, 9.69, 7.99], [1.04, 11.33, 13.74], [8.3, 13.87, 3.63], [11.65, 11.93, 4.29], [4.65, 10.98, 6.65], [0.15, 7.3, 1.34], [9.98, 3.68, 10.93], [7.49, 4.51, 5.11], [7.29, 8.1, 5.9], [2.42, 4.89, 6.28], [1.8, 12.72, 10.39], [11.41, 4.89, 0.55], [11.86, 11.0, 11.49], [12.56, 4.83, 3.99], [7.19, 5.95, 11.74], [2.81, 2.1, 9.23], [9.45, 5.99, 8.12], [6.57, 9.27, 9.46], [9.94, 11.15, 1.05], [13.2, 1.41, 13.4], [0.39, 1.79, 6.0], [5.09, 12.84, 9.8], [12.37, 8.44, 4.88], [0.86, 4.33, 11.79], [12.94, 1.76, 9.59], [3.8, 9.11, 0.97], [3.5, 7.77, 8.25], [3.16, 1.31, 13.02], [6.51, 1.26, 7.16], [1.32, 11.92, 5.84]]}}, "density": {"method": "The volume that VASP's r²SCAN+rVV10 gave after the learned potential's quench.", "known_error": "It was about 4% under the measured density in 32 chalcogenide glasses and films.", "g_per_cm3": 5.19}, "thermal_conductivity": {"method": "Calculated by the harmonic theory of Allen and Feldman, in r²SCAN+rVV10 without spin, by our plane-wave PAW DFT code. That relaxed the cell's atoms again at its volume, to 0.003 eV/Å, and found its force constants by perturbation theory, at 300 eV and Γ. They were interpolated to 4×4×4 wavevectors, with the long-ranged forces of the Born charges. A mode's diffusivity sums its couplings to the others by the heat flux, and we gave that sum's delta function a Gaussian's standard deviation of 0.42 meV, which is four spacings of the lower half of the modes. The modes have Bose–Einstein statistics, and the structure is frozen at every temperature. Anharmonicity, the long free paths of sound waves, any electrons' heat and a film's interfaces are left out.", "known_error": "It usually reads low, and it failed its check on changes. For about 35 chalcogenide glasses and films at room temperature, it gave a median of about 0.75 of the measured value, and 0.6 to 1.15 for eight in ten. Most bulk selenides read about 0.7, as did Ge₂Sb₂Te₅, the best-measured film, while one laboratory's films and two Te-rich glasses mostly read high. It followed the changes among bulk Ge–Ga–Se glasses, but among like tellurides it did worse than assuming none. Other temperatures are unchecked, and many such glasses soften or crystallise below 600 K.", "at_300_k_w_per_m_k": 0.198, "along_x_y_and_z_at_300_k_w_per_m_k": [0.216, 0.194, 0.185], "by_temperature_w_per_m_k": {"100 K": 0.173, "150 K": 0.187, "200 K": 0.194, "250 K": 0.197, "300 K": 0.198, "400 K": 0.2, "500 K": 0.201, "600 K": 0.201}}, "dielectric_response": {"method": "Perturbation theory in r²SCAN+rVV10 by our DFT code, on one shifted k-point, with the ions' part from the harmonic modes at Γ. One soft mode can dominate that part in a cell.", "known_error": "These weren't checked against measurements, and defect levels in a quenched cell's gap can inflate them. In 99 chalcogenide cells the electronic constant was a median 6% above that of a method in VASP, and the static one 9%. In this cell, the program warned that the k-points may be too few for this response.", "electronic_dielectric_constant": 11.2, "static_dielectric_constant": 19.7, "mean_born_charges_e": {"As": -0.07, "Ge": 1.93, "In": 2.94, "Se": -2.18}}, "run_times": ["r²SCAN+rVV10 relaxation, perturbation theory with a field and Allen–Feldman sums in our DFT code (100 atoms): 941 s on 16 vCPUs (AMD EPYC)."]}